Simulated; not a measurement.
{"property": "capture of carriers at a defect's level", "host": "Hf₀.₅Zr₀.₅O₂ in hafnia's polar orthorhombic form, with Hf and Zr in alternate (001) planes", "formula": "HfZrO4", "space_group": "Pc", "defect": "La on a site of Zr next to Mg on a site of Hf", "symbol": "La_Zr–Mg_Hf", "level": "(+1/0)", "series": ["Capture at the levels of La_Zr–Mg_Hf in Hf₀.₅Zr₀.₅O₂ in hafnia's polar orthorhombic form, with Hf and Zr in alternate (001) planes", "Capture at the (+1/0) level of La_Zr in Hf₀.₅Zr₀.₅O₂ in hafnia's polar orthorhombic form, with Hf and Zr in alternate (001) planes, alone and with a neighbouring defect", "Capture at the (+1/0) level of Mg_Hf in Hf₀.₅Zr₀.₅O₂ in hafnia's polar orthorhombic form, with Hf and Zr in alternate (001) planes, alone and with a neighbouring defect"], "method": "Every value is calculated by DFT, and not measured, in our plane-wave PAW DFT code. Each is under its method's name: the screened hybrid HSE06; DD-r²SCAN, which is r²SCAN with a share of 1/ε∞ = 0.205 of unscreened exact exchange; the middle-range hybrid HISS; or plain r²SCAN, whose gap is too narrow. The cell has 144 sites, on r²SCAN's lattice, with one mean-value k-point and smooth cutoffs centred on 510 eV (HSE06 and HISS) and 540 eV (DD-r²SCAN and r²SCAN). Each charge's start came from a search of many sites, shapes and spins in r²SCAN and HSE06, on an earlier build. HSE06 relaxed those starts. To find two states that a downhill path joins, one charge's structure is then given the other charge and relaxed. Each method relaxed both states at those spins, and followed each along the line through the minima, with closed shells kept unpolarised. Lower electronic states were searched for at both minima's structures, and not at the other points. The points take a looser SCF tolerance than the default, which moved a test's energy by under 0.2 meV. Where the carrier leaves its orbital on the defect, the difference of the two curves is extended as a straight line. Levels have Kumagai and Oba's correction (Phys. Rev. B 89, 195205), and count from that method's own band edges. The ions beyond the cell are added, as a second vibration that a point charge displaces, to the relaxation energies, Huang–Rhys factors, light, barriers and cross-sections. Cross-sections follow Alkauskas, Yan and Van de Walle (Phys. Rev. B 90, 075202), on each method's anharmonic curves. All take HSE06's electron–phonon coupling with the bands within 26 meV of the edge, uncorrected for the cell's charge, and a point charge's Sommerfeld factor at HSE06's harmonic mean mass. That analysis is by our own code. There is no spin–orbit coupling, dispersion term, vibrational entropy or narrowing of the gap by vibrations.", "lab_check": {"result": "This kind missed most of the marks that were set before it was compared with measurements. Only its levels passed. The figures are HSE06's, mostly for Si, Ge and GaN, and no gate oxide or silicon nitride was checked.", "levels": "Passed in HSE06 and DD-r²SCAN, and missed in the other two. 55 of 57 were found, and missed by 0.13 eV on average (10% of the gap), and by up to 0.67. DD-r²SCAN's missed by 0.13, HISS's by 0.18 and r²SCAN's by 0.28. Differences within a host missed by 0.14 eV, which is 90% of their mean size, though those over 0.2 eV had the right sign in 93% of pairs. The only three in oxides (Ga₂O₃ and ZnO) were all about 0.4 eV too shallow (34 to 71% of their depth). HSE06's gaps of GaN and AlN are 8% too narrow, and the other hybrids' 5 to 16% too wide. Oxides' gaps may be further off.", "relaxation_energies": "Missed. 20 were too large by 0.17 eV on average (53% of the measured mean), as an offset and not a factor, and the other hybrids' were larger still. In GaN about 0.07 eV of that comes from how the measured ones are defined. Changes within a host were good to 28%, and those over 0.1 eV had the right sign in 96% of pairs. Ten phonon energies were 37% too low, largely as they leave out the ions beyond the cell.", "light": "Missed. All 16 energies were too low, by 0.45 eV on average (17%; DD-r²SCAN's missed by 12% and HISS's by 11%) and by up to 1.3 in ZnO, though changes over 0.2 eV within a host all had the right sign. Ten widths in GaN were within 11% on average, but their order was unreliable.", "cross_sections": "Missed badly. 30 of 44 got a value. The 16 that release under three times their relaxation energy were off by a median factor of 10, and by up to 10⁵. The other 14 were off by a median factor of about 6,000, and by up to 10¹⁰ or more, nearly all too low, as were all 7 at attractive centres.", "barriers": "Missed. The cross-sections' own had a value for only 11, which missed by 0.02 eV on average, or as much as their size. Of the 16 classical barriers on the curves, 8 were under 0.1 eV, and the rest were 0.12 to 2.3 eV. So a high barrier or a small cross-section here doesn't show that the real capture is slow."}, "known_error": "A random sample, of 69 levels of 25 defects, was repeated in HSE06 in a cell about twice as large, at one k-point. In gaps over 2 eV the levels moved by 0.3% of the gap on average, the relaxation energies by 1.5% of their mean and the barriers by 5% of theirs. In narrower gaps those were 1.3%, 7% and 27%, the last mostly in a few cases. Cross-sections typically moved under twofold, but at worst by over 10⁵ (in Ge). By the later, fuller set of those repeats, about one in nine distances between the minima, and one in seven Huang–Rhys factors, moved by 10% or more. Searching 26 crossings in all coordinates changed their barriers by about 20% of their mean, and lowered 5 by over 0.1 eV. In a small cell, VASP's HSE06 repeated 172 sums of the two relaxation energies to 0.3% of their mean in the wider gaps, and to 0.5% in the narrower. In one more it ended in another electronic state, and was 55% higher. A barrier that rests on an extended curve is rough. Searching 61 defects again, with three times the random moves, found a lower state at 7 of their 183 stable charges (4%).", "definitions": "Q is the mass-weighted distance along the straight line from the higher charge's minimum (x = 0) to the lower's (x = 1). A charge's relaxation energy is its energy at the other's structure above its own minimum. Its phonon energy is from the cell's curvature along Q about that minimum, and its Huang–Rhys factor counts the phonons in its relaxation. A barrier on the curves is the least classical energy at which the two states meet, with the carrier at its band's edge. Tunnelling or a crossing off the line can make a real activation energy far lower, and a repulsive centre's field adds to it. Marcus's is (released − λ)²/4λ, for the mean relaxation energy λ, where the two are within twofold. A capture is inverted if it releases more than the final charge's relaxation energy. Light's energies are vertical ones, between the level and that band's edge. They're given where they lie in the gap and both charges keep the carrier on the defect, and don't show that it glows. A width is at half height, for a Gaussian. It takes one vibration along the line for all those in the cell, and so is narrower than they would give wherever soft and stiff ones both take part. A cross-section is for direct capture by many phonons alone, into one final structure, and is the coefficient over √(3kT/m), with the density-of-states mass. It leaves out capture through excited or hydrogen-like states, other vibrations, Auger capture and light, so a real one can be far larger. The carrier is taken to be in its band, though many oxides trap holes by themselves. A host's atom between the sites, with an empty site beside it, has sometimes just swung aside by about 1 Å, with its bonds whole. A small v is a vacancy.", "notes_with_values_in_HSE06_unless_they_name_another_method": ["In this host HSE06 traps a hole with no defect, about 0.35 eV from its band's edge. So a defect binds one only by as much as its level is deeper than that.", "Some of these results are doubtful; see the notes after them."], "band_gap_eV": {"HSE06": 5.62, "DD-r²SCAN": 6.33, "HISS": 6.49, "r²SCAN": 4.47}, "level_above_valence_band_eV": {"HSE06": 0.68, "DD-r²SCAN": 1.1, "HISS": 1.27, "r²SCAN": -0.07}, "distance_between_the_minima_u½Å": {"HSE06": 2.66, "DD-r²SCAN": 2.68, "HISS": 2.9, "r²SCAN": 1.8}, "longest_move_of_an_atom_Å": {"HSE06": 0.21, "DD-r²SCAN": 0.22, "HISS": 0.26, "r²SCAN": 0.14}, "part_of_each_relaxation_energy_from_ions_beyond_the_cell_eV": 0.29, "states": [{"charge": 1, "net_spin_μB": 2, "structure_in_HSE06": "One O lies between the sites, with 1 O at 1.31 Å, 1 Mg at 2.01 Å, 1 Hf at 2.59 Å and 1 La at 2.85 Å. One La lies on a 7-fold site of Zr, with 8 O at 2.28 to 2.85 Å. One Mg lies 0.51 Å from a 7-fold site of Hf, with 6 O at 1.95 to 2.30 Å. A 3-fold site of O is empty, 1.51 Å from the O, 1.83 Å from the La and 2.53 Å from the Mg.", "relaxation_is_a_rough_one_from_an_extended_curve_in": "HSE06, DD-r²SCAN and r²SCAN", "relaxation_energy_eV": {"HSE06": 1.07, "DD-r²SCAN": 1.18, "HISS": 1.42, "r²SCAN": 0.61}, "phonon_energy_meV": {"HSE06": 31, "DD-r²SCAN": 32, "HISS": 33, "r²SCAN": 25}, "Huang_Rhys_factor": {"HSE06": 28.0, "DD-r²SCAN": 31.0, "HISS": 38.0, "r²SCAN": 16.0}}, {"charge": 0, "net_spin_μB": 1, "structure_in_HSE06": "One O lies between the sites, with 1 O at 1.31 Å, 1 Mg at 2.02 Å, 1 Hf at 2.48 Å and 1 La at 2.91 Å. One La lies on a 7-fold site of Zr, with 8 O at 2.29 to 2.91 Å. One Mg lies 0.49 Å from a 7-fold site of Hf, with 6 O at 1.98 to 2.49 Å. A 3-fold site of O is empty, 1.64 Å from the O, 1.82 Å from the La and 2.54 Å from the Mg.", "relaxation_energy_eV": {"HSE06": 1.09, "DD-r²SCAN": 1.12, "HISS": 1.33, "r²SCAN": 0.72}, "phonon_energy_meV": {"HSE06": 34, "DD-r²SCAN": 34, "HISS": 36, "r²SCAN": 35}, "Huang_Rhys_factor": {"HSE06": 27.0, "DD-r²SCAN": 28.0, "HISS": 33.0, "r²SCAN": 16.0}}], "electron_capture": {"reaction": "La_Zr–Mg_Hf(+1) + e⁻ → La_Zr–Mg_Hf(0)", "centre": "attractive", "energy_released_eV": {"HSE06": 4.94, "DD-r²SCAN": 5.23, "HISS": 5.23, "r²SCAN": 4.54}, "barrier_rests_on_an_extended_curve_in": "HSE06, DD-r²SCAN, HISS and r²SCAN", "barrier_on_the_curves_eV": {"HSE06": "over 2.5", "DD-r²SCAN": "over 2.5", "HISS": "over 2.5", "r²SCAN": "over 2.5"}, "Marcus's_barrier_eV": {"HSE06": "over 2.5", "DD-r²SCAN": "over 2.5", "HISS": "over 2.5", "r²SCAN": "over 2.5"}, "emitted_light_eV": {"HSE06": 3.85, "DD-r²SCAN": 4.11, "HISS": 3.89, "r²SCAN": 3.82}, "its_width_at_0_K_eV": {"HSE06": 0.49, "DD-r²SCAN": 0.49, "HISS": 0.51, "r²SCAN": 0.48}, "doubts_on_the_cross_section": "In HSE06 the capture releases over three times its relaxation energy, where one vibration gives far too little, and other routes usually take over. An attractive centre often captures much faster through its hydrogen-like states.", "direct_multiphonon_cross_section_at_300_K_cm²": {"HSE06": "under 1e-24", "DD-r²SCAN": "under 1e-24", "HISS": "under 1e-24", "r²SCAN": "under 1e-24"}, "in_HSE06": {"coupling_eV_per_u½Å": 0.0065, "coupling_taken_at": "La_Zr–Mg_Hf(+1)", "Sommerfeld_factor_at_300_K": 9.2}}, "hole_capture": {"reaction": "La_Zr–Mg_Hf(0) + h⁺ → La_Zr–Mg_Hf(+1)", "centre": "neutral", "energy_released_eV": {"HSE06": 0.68, "DD-r²SCAN": 1.1, "HISS": 1.27, "r²SCAN": -0.07}, "barrier_rests_on_an_extended_curve_in": "HSE06, DD-r²SCAN and r²SCAN", "barrier_on_the_curves_eV": {"HSE06": 0.04, "DD-r²SCAN": 0.0, "HISS": 0.0}, "Marcus's_barrier_eV": {"HSE06": 0.04, "DD-r²SCAN": 0.0, "HISS": 0.0, "r²SCAN": 0.2}, "absorbed_light_that_frees_the_carrier_eV": {"HSE06": 1.77, "DD-r²SCAN": 2.22, "HISS": 2.6, "r²SCAN": 0.64}, "doubts_on_the_cross_section": "A value over 1.7e-14 cm² passes what s-wave scattering allows at 300 K, so it only shows that the capture is very fast.", "direct_multiphonon_cross_section_at_300_K_cm²": {"HSE06": 6.8e-15, "DD-r²SCAN": 2.6e-14, "HISS": 2.5e-14, "r²SCAN": 5e-18}, "its_range_among_the_hybrids_in_decades": 0.6, "in_HSE06": {"coupling_eV_per_u½Å": 0.035, "coupling_taken_at": "La_Zr–Mg_Hf(+1)", "Sommerfeld_factor_at_300_K": 1.0, "coefficient_at_300_K_cm³_per_s": 5e-08, "cross_section_cm²": {"150 K": 7.6e-15, "450 K": 6.3e-15}, "its_activation_energy_near_300_K_eV": 0.0}}, "agreement_between_methods": {"the_level_lies": {"in the gap's lower half": "HSE06, DD-r²SCAN and HISS", "outside the gap": "r²SCAN"}, "the_lower_barrier_on_the_curves_is": {"the hole's": "HSE06, DD-r²SCAN, HISS and r²SCAN"}, "the_electron's_capture_is": {"inverted": "HSE06, DD-r²SCAN, HISS and r²SCAN"}, "the_hole's_capture_is": {"not inverted": "HSE06, DD-r²SCAN, HISS and r²SCAN"}, "range_of_λ_among_the_hybrids_as_percent_of_its_mean": 25}, "atoms_in_HSE06": {"orbital_that_takes_the_carrier": "By Löwdin's projections at x = 0.5 and one k-point, which can make like atoms differ, it has 55% on O6 (mostly p), 11% on O2 (mostly p), 8% on O12 (mostly p) and 5% on O1 (mostly p), and 4% on the half of the atoms that is furthest from the defect.", "bonds_and_near_distances_that_change_most_Å_from_+1_to_0": ["O8–Mg1 2.301 → 2.491", "Zr2–O6 2.247 → 2.077", "O6–Hf2 2.280 → 2.113", "O13–Zr2 2.197 → 2.309", "Hf1–O1 2.589 → 2.481", "O6–Mg1 2.162 → 2.057"], "columns": "atom | place at x = 0, in Å from the defect's middle | move to x = 1, in Å | moments at x = 0 and 1, in μB | Bader charges likewise", "nearest_atoms": ["O1 | 0.71 0.03 -0.77 | 0.05 0.05 -0.11 | 0.48 0.49 | -0.44 -0.42", "La1 | -0.43 1.48 1.40 | 0.01 0.00 -0.02 | 0.01 0.00 | 2.20 2.20", "Mg1 | -0.53 -1.46 -1.30 | -0.10 0.17 -0.07 | 0.01 0.00 | 1.76 1.76", "O2 | 1.53 0.10 -1.79 | 0.10 -0.01 -0.08 | 0.41 0.31 | -0.45 -0.52", "O3 | -1.68 -2.10 0.14 | 0.01 0.02 -0.03 | 0.00 0.00 | -1.44 -1.44", "O4 | -1.96 -2.16 -2.48 | -0.03 -0.01 -0.01 | 0.01 0.00 | -1.41 -1.42", "O5 | 0.82 -2.40 -2.46 | -0.03 0.03 0.01 | 0.00 0.00 | -1.44 -1.44", "O6 | -1.25 0.46 -2.01 | 0.02 0.12 0.03 | 0.80 0.10 | -0.87 -1.36", "O7 | 0.87 2.78 2.76 | -0.01 -0.01 0.00 | 0.00 0.00 | -1.37 -1.37", "O8 | 1.01 -2.30 0.19 | 0.02 0.02 0.01 | 0.04 0.02 | -1.39 -1.38", "O9 | -2.40 0.54 0.55 | -0.01 0.00 0.02 | 0.00 0.00 | -1.36 -1.36", "O10 | -1.23 0.56 3.41 | 0.00 0.00 -0.02 | 0.00 0.00 | -1.36 -1.36", "Zr1 | 2.20 -1.15 1.44 | 0.01 0.00 0.01 | 0.00 0.00 | 2.70 2.69", "O11 | -1.70 3.06 0.05 | 0.01 0.00 0.01 | 0.00 0.00 | -1.39 -1.39", "Hf1 | 2.50 1.88 -1.08 | -0.02 -0.01 0.00 | 0.01 0.00 | 2.75 2.75", "Hf2 | -2.95 1.69 -1.13 | 0.08 -0.05 -0.04 | 0.00 0.00 | 2.78 2.78", "O12 | -3.77 -0.02 -1.92 | -0.08 -0.01 0.01 | 0.07 0.00 | -1.35 -1.38", "Zr2 | -0.57 1.67 -3.77 | -0.04 -0.05 0.10 | 0.01 0.00 | 2.73 2.73", "O13 | 1.00 2.65 -4.96 | 0.01 0.00 0.01 | 0.00 0.00 | -1.39 -1.39", "O14 | -6.44 0.62 -1.90 | -0.03 0.00 -0.01 | 0.00 0.00 | -1.38 -1.39"]}, "curves_in_HSE06": {"columns": "x | Q in u½Å | the cell's energy in eV above its own minimum, of La_Zr–Mg_Hf(+1) | of La_Zr–Mg_Hf(0). Brackets mark a point that the curve leaves out, as one charge's electrons are changing their state there or before it, and a dash one that wasn't obtained.", "points": ["-1.79 | -4.78 | 2.597 | –", "-1.31 | -3.49 | 1.397 | (3.554)", "-0.85 | -2.27 | 0.597 | 2.398", "-0.41 | -1.10 | 0.140 | 1.493", "0.00 | 0.00 | 0.000 | 0.807", "0.25 | 0.67 | 0.052 | 0.475", "0.50 | 1.33 | 0.205 | 0.221", "0.75 | 2.00 | 0.447 | 0.057", "1.00 | 2.66 | (0.720) | 0.000", "1.39 | 3.71 | (0.927) | 0.158", "1.76 | 4.68 | – | 0.620", "2.12 | 5.64 | – | 1.419", "2.48 | 6.61 | – | 2.621"]}, "host_crystal": {"primitive_cell_Å": ["0.0000 5.0511 0.0000", "-0.0077 0.0000 5.0781", "5.2654 0.0000 -0.0080"], "supercell_matrix": [[-2, 1, -1], [1, -2, -1], [-1, -2, 1]], "nearest_image_Å": 12.5, "means_over_directions_in_r²SCAN": {"optical_permittivity": 4.88, "static_permittivity": 23.6, "mean_longitudinal_optical_phonon_meV": 83}, "masses_of_one_band_and_valley_in_HSE06": {"electron": {"density_of_states": 1.8, "harmonic_mean": 1.8}, "hole": {"density_of_states": 2.5, "harmonic_mean": 1.7}}}, "notes_on_the_results": {"notes_with_values_in_HSE06_unless_they_name_another_method": ["The search for starts, in HSE06 or r²SCAN, met a state well under its own lowest La_Zr–Mg_Hf(+1), at this charge or another, in which the host had rearranged further or another defect had formed. That state wasn't taken as a start.", "The search for starts, in HSE06 or r²SCAN, met a state well under its own lowest La_Zr–Mg_Hf(0), at this charge or another, in which the host had rearranged further or another defect had formed. That state wasn't taken as a start.", "When the lowest La_Zr–Mg_Hf(+1) was given an electron, it relaxed to a state 0.12 eV above the lowest La_Zr–Mg_Hf(0).", "In DD-r²SCAN and HISS the carrier moves to other atoms on the way to the conduction band, and the curves follow it. Its first orbital might give a lower barrier.", "In r²SCAN the level lies outside the gap, so one of the two charges would give up its carrier to a band.", "With no defect, this host traps two holes in HSE06 as an O–O bond, and this level is little deeper than that, if at all. "]}, "run_times": ["HSE06 relaxation and search for lower electronic states in our DFT code, 4 runs (144 atoms): 31 to 57 s each on one H100.", "HSE06 in our DFT code: both charges' relaxations, the points of both curves, and the searches for lower electronic states (144 atoms): 288 s on one H100.", "HSE06 relaxation of the perfect supercell, and band edges in the primitive cell, in our DFT code (144 atoms): 24 s on one H200.", "HSE06 electron–phonon couplings with the band edges in our DFT code (144 atoms): 220 s on one H100.", "DD-r²SCAN in our DFT code: both charges' relaxations, the points of both curves, and the searches for lower electronic states (144 atoms): 438 s on one H100.", "DD-r²SCAN relaxation of the perfect supercell, and band edges in the primitive cell, in our DFT code (144 atoms): 24 s on one H200.", "HISS in our DFT code: both charges' relaxations, the points of both curves, and the searches for lower electronic states (144 atoms): 528 s on one H100.", "HISS relaxation of the perfect supercell, and band edges in the primitive cell, in our DFT code (144 atoms): 34 s on one H200.", "r²SCAN in our DFT code: both charges' relaxations, the points of both curves, and the searches for lower electronic states (144 atoms): 1,381 s on 32 vCPUs (Intel Xeon 6975P-C).", "r²SCAN relaxation of the perfect supercell, and band edges in the primitive cell, in our DFT code (144 atoms): 17 s on 32 vCPUs (AMD EPYC)."]}